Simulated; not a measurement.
{"formula": "Na6MgF8", "space_group": "Fm-3m", "property": "effective masses", "method": {"name": "r²SCAN without spin–orbit coupling or phonons, as the bare bands' conductivity masses, averaged over each edge's carriers at 300 K", "program": "The DFT code and BoltzTraP2 26.3.1", "known_error": "We have no test on bands as narrow as its holes', whose masses depend strongly on the functional, and whose real carriers often hop as small polarons, while in our tests the electrons' masses of 12 semiconductors were 8% off HSE06's."}, "notes": ["The distance to the next band is the least at one k-point, among the states within 0.1 eV of the edge.", "Coordinates of k are in the reciprocal axes of the conventional cell.", "The remaining notes are on the crystal's structure and ground state.", "The gap of a halide in r²SCAN is typically 25 to 35% too narrow, by our tests."], "structure": {"cell": {"a": 9.148}, "sites": [["Na", "24d", 0, 0.25, 0.25], ["Mg", "4a", 0, 0, 0], ["F", "8c", 0.25, 0.25, 0.25], ["F", "24e", 0.2176, 0, 0]], "relaxed_in": "r²SCAN", "starting_structure": "a calculated one, made by putting other elements into a structure from the Materials Project or the Crystallography Open Database and relaxing it with the learned potential PET-OMat"}, "values": {"electron_mass_mₑ": 0.6, "electron_density_of_states_mass_mₑ": 0.6, "effective_density_of_conduction_states_at_300_K_per_cm3": 1.2e+19, "conduction_bottom_at": "Γ", "distance_to_the_next_conduction_band_eV": 4.24, "hole_mass_mₑ": 15, "hole_density_of_states_mass_mₑ": 31, "effective_density_of_valence_states_at_300_K_per_cm3": 4.3e+21, "valence_top_at": "near k = (0.21, 0.21, 0)", "distance_to_the_next_valence_band_eV": 0.0}, "ground_state": {"method": "r²SCAN", "program": "dft", "energy_above_hull_meV_per_atom": 9, "magnetic_order": "none"}, "notes_on_the_results": {"notes": ["The valence band comes within 0.02 eV of its top at Γ too."]}, "run_times": {"this_property": ["r²SCAN single point with band energies, 3 runs (15 atoms, 4×4×4 k-mesh): from 7 s (bands at 1 k-point) to 12 s (bands at 20 k-points) on 4 vCPUs (Intel Xeon), summing to 28 s.", "r²SCAN single point with band energies, 3 runs (15 atoms, 4×4×4 k-mesh): from 8 s to 14 s (both of those: bands at 320 k-points) on 16 vCPUs, summing to 35 s.", "BoltzTraP2, band interpolation and Boltzmann transport (15 atoms, 15 bands, 128 irreducible k-points): 10 s on 4 vCPUs (Intel Xeon).", "Together these used 12 vCPU-minutes."]}}